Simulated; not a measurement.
{"formula": "MgZnO2", "space_group": "Pna2_1", "property": "piezoelectric response", "method": {"name": "r²SCAN, from the Berry phases and stresses of strained cells, the Born charges and the vibrations at Γ, at 0 K", "program": "dft", "known_error": "In our tests of r²SCAN on three crystals like wurtzite, d₃₃ was 2 to 20% from the measured one, and a soft crystal's coefficients, or those whose electrons' and atoms' parts largely cancel, can be much further off."}, "notes": ["The coefficients are the independent ones of one domain, in Voigt's notation, with x along a and y in the plane of a and b. e is for a held strain, and d for a free crystal.", "The remaining notes are on the crystal's structure and ground state.", "The gap in r²SCAN is typically 20 to 30% too narrow, by our tests."], "structure": {"cell": {"a": 5.644, "b": 6.494, "c": 5.154}, "sites": [["Mg", "4a", 0.0863, 0.1249, 0], ["Zn", "4a", 0.0825, 0.6251, -0.0002], ["O", "4a", 0.083, 0.1232, 0.6164], ["O", "4a", 0.0825, 0.6267, 0.6142]], "relaxed_in": "r²SCAN", "starting_structure": "a calculated one from the Alexandria database"}, "values": {"largest_longitudinal_e_C_per_m2": 1.45, "largest_longitudinal_d_pC_per_N": 15.6, "largest_shear_d_pC_per_N": 19.5, "size_of_hydrostatic_d_pC_per_N": 1.6, "largest_longitudinal_g_mV_m_per_N": 157, "largest_thickness_coupling_k2_percent": 14.3, "largest_shear_thickness_coupling_k2_percent": 20.9, "largest_clamped_film_e31f_C_per_m2": 1.44, "largest_harvesting_figure_GPa": 26.2, "e_C_per_m2": {"e15": 0.45, "e24": 0.45, "e31": 0.63, "e32": 0.63, "e33": -1.45}, "d_pC_per_N": {"d15": 9.7, "d24": 9.6, "d31": 6.9, "d32": 7.1, "d33": -15.6}, "elastic_constants_GPa": {"C11": 206, "C12": 115, "C13": 103, "C22": 203, "C23": 103, "C33": 185, "C44": 47.0, "C55": 46.4, "C66": 44.6}}, "ground_state": {"method": "r²SCAN", "program": "dft", "energy_above_hull_meV_per_atom": 52, "magnetic_order": "none"}, "notes_on_the_results": {"notes": ["The longitudinal e is largest in size along c, at −1.45 C/m². Of that, +0.40 comes from the electrons with the atoms held, and −1.85 from the atoms' shifts, to which the vibration at 429 cm⁻¹ (70% O and 25% Mg, by kinetic energy) gives −1.39.", "A plate's most nearly longitudinal thickness vibration has a coupling k² of up to 14.3%, with the plate's normal along c. Along it, the static permittivity with the cell held is 7.7, and the stiffness against stretching is 185 GPa. A shear thickness vibration's k² is up to 20.9%, with the normal along (x, y, z) = (0.00, 0.56, 0.83). Its motion is along (x, y, z) = (0.00, 0.83, −0.56), with an e of 0.89 C/m² in size and a stiffness at zero field of 46.1 GPa. The static permittivity along that normal is 7.4.", "In a film that its substrate holds in the plane, the transverse coefficient e₃₁,f, which is the charge on its faces for a stretch in the plane, is up to 1.44 C/m² in size, with the film's normal along c. With that normal, e₃₁,f is +1.44 C/m² for a stretch along (x, y, z) = (1.00, 0.00, 0.00), against +1.43 for one across that. Of the +1.44, −0.43 comes from the electrons with the atoms held, and +1.87 from the atoms' shifts, to which the vibration at 429 cm⁻¹ (70% O and 25% Mg, by kinetic energy) gives +1.45. The harvesting figure e₃₁,f²/ε is up to 26.2 GPa, with the normal along c, where the film's relative permittivity is 9.0.", "In size, the largest longitudinal d is 15.6 pC/N, along c. The largest voltage coefficient g of a plate with electrodes on its faces, which is d over the free crystal's permittivity, both along its normal, is 157 mV m/N, along c. The largest shear coefficient of any cut is 19.5 pC/N in size, with the field along (x, y, z) = (0.00, 0.53, 0.85), and the shear in a plane that contains the field. The hydrostatic coefficient, which is the polarisation that an equal pressure on all sides gives, is 1.6 pC/N in size. For a field along the polar axis, in whichever sense gives the larger result, the least of the three principal strain coefficients is −7.1 pC/N."]}, "run_times": {"this_property": ["r²SCAN DFPT Γ-point phonons, permittivity and Born charges with their ground state (16 atoms, 96 k-points, further k-points of its own for the field's response): 69 s on 16 vCPUs (AMD EPYC).", "r²SCAN single point with Berry-phase polarisation, 7 runs (16 atoms, 100 k-points): 34 to 54 s each on 4 vCPUs (AMD EPYC), summing to 5.0 min.", "Together these used 38 vCPU-minutes."]}}